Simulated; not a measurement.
{"material": "amorphous SiO₂/largely crystalline HfO₂ with an oxide layer of Sn, at 10.9×10¹⁴ cations/cm²", "family": "thinner and thicker dipole layers between amorphous silica and largely crystalline hafnia", "design": {"dopant": "Sn", "codopant": null, "share": 50, "cations": 12}, "added_cations_1e14_per_cm2": {"Sn": 10.88}, "method": "Learned potentials made this structure. NEP89 quenched the two films, and PET-MAD relaxed them, and then, with every mass set to 25 u, melted the middle of the stack at 5000 K, held it at 3200 K for 4.5 ps, cooled it to 1400 K in 9 ps and then to 100 K, and relaxed it. r²SCAN at 500 eV (PAW, Γ point, dipole correction) then relaxed it for up to 12 steps, towards 0.12 eV/Å. Atoms tagged 0 stayed where the potentials put them, and those tagged 2 moved as one body. The undoped stacks' and crystalline oxides' values were calculated beforehand in the DFT code, with the same PAW files. A threshold shift is the vacuum step of a blank, which is the same stack with a layer of HfO₂, less this stack's. The blank's layer has as many cations as this one. What HSE06 adds to the blank is taken from a blank with eight. No cell was tested for whether bonds still join the silica to the hafnia.", "check_against_measurements": "At this dose the method failed its check. With La, Al and Y, mean shifts from the blank were 0.37 V off, where predicting no shift gives 0.29, though the three came out in the measured order. From the stack with no layer, which wasn't the check's zero, they were 0.20 V off. The measured values were interpolated or scaled from other doses, and the other elements and quantities are unchecked at this one. No measured shift was compared for Sn.", "limits": "There is no silicon channel, gate metal or fixed charge, and the layer was put at the interface by hand. The potentials have no explicit long-range electrostatics. PET-MAD's energies favour large dipoles more than r²SCAN's do, so it probably exaggerates differences between layers. The slab's free faces can set its gap. The melt's height is fixed by an assumed volume for each oxide, which the added thickness mostly repeats.", "note": "This is one small glass. Its step scatters from glass to glass by 0.6 to 1.2 V, depending on the layer, so only the mean of many is a prediction. A state's shares are as the DFT code divides it among the atoms, and another division would give other shares.", "zero_of_the_shifts": "The blank only adds HfO₂ to HfO₂, which should shift nothing, yet its vacuum step lies 0.41 ± 0.05 V from that of the stack with no layer, for an unknown cause. So the zero of these shifts is unsure by about that much, and those from the blank were mostly more negative than the measured ones.", "threshold_shift_of_all_cells_V": {"mean": 0.073, "standard_error": 0.07, "cells": 122, "mean_from_the_stack_with_no_layer": 0.473}, "r2SCAN": {"vacuum_step_hafnia_less_silica_eV": -1.414, "slab_gap_eV": 2.481, "highest_filled_state_shares": {"O": 0.96, "Si": 0.0, "Hf": 0.03, "Sn": 0.01}, "lowest_empty_state_shares": {"O": 0.61, "Si": 0.03, "Hf": 0.02, "Sn": 0.35}, "threshold_shift_V": -0.038, "largest_force_left_eV_per_angstrom": 1.392, "dopants": {"Sn": {"effective_coordination_number": 4.91, "oxygen_bond_angstrom": 2.034, "share_of_its_oxygens_on_Si": 0.29, "share_of_its_oxygens_on_Hf": 0.54}}, "Si_O_Si_bridges": 42, "oxygens_on_one_Si": 12, "O_O_bonds": 0}, "structure_from_the_learned_potentials": {"cell_angstrom": [10.5, 10.5, 31.0], "elements": "O Si O Si O O Si Si O Si O Si O O O O Si O O O O Si Si O O O Si O O O O O Si O O O O Si O O O O Si O O Si Si Si O O O Si O O Si O O O O O O Si Si O O O O O Si Si Si Si O O O O O Hf O Hf O Hf O O O O Hf O O O Hf O O O Hf Hf O O O O O Hf O O O Hf O O O O O Hf Hf Hf Hf Hf Hf O O Hf O O O O Hf Hf O Hf O O Hf O Hf O O O O Hf Hf Hf O O O O O Sn O O O O Sn O O O Sn O Sn O Sn O Sn O O O O O O Sn Sn O O O Sn Sn O Sn O O Sn O", "tags": "110001111000001110101000011001101010100010010100000011001001111111111100121211121111221212211211111221221222122112122122212212122222111122121211111111111111111111111111111111111111", "positions_angstrom": [[5.22, 7.019, 16.482], [7.416, 3.654, 10.952], [5.775, 4.204, 5.691], [0.482, 7.724, 6.335], [7.397, 4.171, 7.701], [2.744, 3.61, 10.095], [5.522, 10.246, 11.026], [2.433, 4.045, 11.609], [7.352, 5.105, 10.199], [7.151, 4.893, 6.254], [1.87, 5.605, 8.57], [2.647, 4.184, 8.58], [4.549, 8.046, 6.592], [10.038, 4.964, 7.566], [6.851, 2.647, 9.79], [5.55, 6.621, 11.265], [3.981, 6.565, 11.642], [0.224, 9.252, 5.79], [7.566, 7.685, 9.897], [6.677, 8.81, 7.705], [4.67, 1.142, 11.322], [1.114, 0.074, 6.243], [10.056, 5.0, 5.935], [2.691, 8.866, 8.496], [0.391, 0.531, 7.611], [0.9, 4.437, 11.853], [1.329, 1.944, 13.447], [0.072, 7.45, 7.91], [1.223, 1.496, 5.462], [10.179, 5.906, 10.082], [1.3, 8.967, 13.764], [8.544, 4.627, 5.43], [3.019, 8.565, 10.032], [0.797, 4.043, 5.454], [0.393, 1.5, 12.24], [3.434, 2.932, 5.746], [6.733, 10.207, 9.944], [5.918, 7.465, 7.224], [4.088, 4.281, 7.845], [10.306, 6.548, 5.452], [6.882, 8.974, 15.684], [8.363, 1.619, 7.796], [0.286, 5.98, 8.591], [8.839, 2.948, 11.369], [2.669, 10.062, 6.296], [6.495, 6.445, 9.94], [9.507, 0.617, 8.418], [7.537, 9.067, 9.051], [5.611, 6.534, 8.516], [2.092, 7.518, 6.283], [8.942, 9.605, 8.523], [4.738, 3.371, 6.648], [8.694, 0.186, 11.73], [10.01, 1.248, 9.804], [7.131, 2.637, 8.186], [1.788, 3.089, 7.708], [9.013, 5.508, 12.519], [5.706, 2.26, 7.419], [6.842, 6.506, 6.286], [8.922, 8.583, 14.076], [4.448, 9.219, 10.411], [9.55, 1.474, 11.319], [6.578, 7.323, 15.63], [3.574, 5.064, 12.082], [2.612, 2.786, 12.694], [3.213, 6.966, 10.262], [0.269, 5.2, 20.211], [1.904, 9.048, 11.113], [1.777, 8.152, 12.509], [10.368, 5.718, 11.702], [1.808, 2.898, 6.07], [3.081, 8.616, 6.93], [0.162, 7.952, 19.554], [2.064, 9.005, 25.566], [2.123, 2.822, 21.685], [5.564, 9.003, 25.562], [5.655, 7.958, 21.873], [9.067, 9.43, 20.134], [7.362, 8.296, 20.003], [3.815, 2.606, 25.128], [3.197, 3.169, 16.82], [3.805, 1.689, 21.412], [1.236, 2.604, 19.358], [10.051, 0.117, 15.638], [3.817, 4.075, 23.737], [7.317, 4.074, 23.746], [5.605, 4.264, 20.097], [2.073, 6.562, 25.51], [9.19, 8.004, 21.628], [0.314, 4.078, 23.749], [7.314, 2.601, 25.132], [0.343, 0.05, 19.956], [7.28, 5.59, 19.923], [9.064, 6.561, 25.517], [2.192, 4.395, 20.054], [0.538, 1.603, 21.299], [3.965, 8.486, 20.166], [7.286, 0.381, 19.814], [2.147, 5.499, 21.879], [2.068, 3.754, 25.558], [7.318, 1.349, 23.546], [3.881, 6.886, 21.493], [3.823, 6.604, 23.551], [0.307, 1.352, 23.551], [6.298, 4.412, 15.43], [5.567, 5.193, 24.034], [0.312, 9.324, 23.752], [7.317, 6.602, 23.555], [5.56, 2.756, 21.592], [3.813, 9.323, 23.745], [9.062, 3.753, 25.566], [2.732, 1.846, 18.205], [0.291, 6.751, 21.492], [3.816, 7.855, 25.138], [2.082, 9.404, 20.11], [0.314, 7.857, 25.145], [9.064, 5.194, 24.041], [2.112, 0.188, 21.882], [5.566, 1.31, 25.498], [7.315, 7.854, 25.142], [3.813, 1.349, 23.546], [5.532, 0.263, 21.798], [7.317, 9.321, 23.747], [5.566, 6.559, 25.511], [1.593, 9.862, 15.519], [0.313, 2.606, 25.136], [5.596, 9.494, 18.291], [5.566, 10.437, 24.028], [0.317, 6.604, 23.56], [9.062, 9.005, 25.57], [2.063, 10.441, 24.034], [5.562, 3.752, 25.558], [7.352, 6.848, 21.489], [1.893, 0.446, 17.187], [5.246, 1.459, 17.487], [8.976, 5.45, 21.929], [2.063, 1.314, 25.502], [9.063, 10.441, 24.035], [7.388, 1.702, 21.411], [2.068, 5.194, 24.036], [5.985, 9.92, 12.578], [9.061, 1.311, 25.509], [8.556, 9.689, 17.89], [5.598, 5.446, 21.896], [8.949, 0.195, 21.802], [4.221, 8.506, 17.269], [0.338, 8.103, 16.434], [3.393, 0.515, 19.726], [7.844, 1.278, 14.216], [5.958, 4.237, 17.946], [7.832, 10.024, 13.361], [9.269, 4.634, 18.113], [7.892, 6.724, 16.479], [8.769, 4.059, 15.207], [5.716, 9.374, 20.361], [6.662, 6.682, 14.14], [9.226, 2.004, 15.394], [6.618, 3.827, 12.362], [8.936, 4.326, 20.069], [3.942, 5.602, 19.959], [8.978, 8.862, 16.069], [0.734, 6.96, 12.237], [9.34, 2.709, 21.29], [2.397, 0.818, 14.035], [0.522, 2.562, 14.664], [5.154, 2.056, 14.657], [3.861, 3.067, 19.722], [0.955, 6.984, 17.967], [5.079, 3.13, 16.379], [8.031, 2.087, 17.021], [1.959, 7.965, 21.509], [1.909, 5.367, 18.202], [6.973, 0.518, 17.765], [4.212, 1.385, 13.201], [2.466, 8.33, 18.216], [7.534, 4.912, 13.764], [7.333, 3.058, 19.903], [3.322, 7.561, 12.748], [7.704, 4.672, 16.958], [3.432, 9.186, 15.658]]}, "structure_after_r2SCAN": {"cell_angstrom": [10.5, 10.5, 31.0], "elements": "O Si O Si O O Si Si O Si O Si O O O O Si O O O O Si Si O O O Si O O O O O Si O O O O Si O O O O Si O O Si Si Si O O O Si O O Si O O O O O O Si Si O O O O O Si Si Si Si O O O O O Hf O Hf O Hf O O O O Hf O O O Hf O O O Hf Hf O O O O O Hf O O O Hf O O O O O Hf Hf Hf Hf Hf Hf O O Hf O O O O Hf Hf O Hf O O Hf O Hf O O O O Hf Hf Hf O O O O O Sn O O O O Sn O O O Sn O Sn O Sn O Sn O O O O O O Sn Sn O O O Sn Sn O Sn O O Sn O", "tags": "110001111000001110101000011001101010100010010100000011001001111111111100121211121111221212211211111221221222122112122122212212122222111122121211111111111111111111111111111111111111", "positions_angstrom": [[5.391, 7.156, 16.132], [7.573, 3.727, 10.818], [5.775, 4.204, 5.691], [0.482, 7.724, 6.335], [7.397, 4.171, 7.701], [2.815, 3.61, 10.076], [5.513, 10.311, 10.946], [2.571, 4.034, 11.602], [7.475, 5.159, 10.07], [7.151, 4.893, 6.254], [1.87, 5.605, 8.57], [2.647, 4.184, 8.58], [4.549, 8.046, 6.592], [10.038, 4.964, 7.566], [6.906, 2.65, 9.79], [5.652, 6.566, 11.229], [4.098, 6.537, 11.618], [0.224, 9.252, 5.79], [7.605, 7.692, 9.875], [6.677, 8.81, 7.705], [4.565, 1.13, 11.223], [1.114, 0.074, 6.243], [10.056, 5.0, 5.935], [2.691, 8.866, 8.496], [0.391, 0.531, 7.611], [1.064, 4.512, 11.844], [1.472, 1.977, 13.372], [0.072, 7.45, 7.91], [1.223, 1.496, 5.462], [10.257, 5.981, 10.093], [1.642, 8.93, 13.88], [8.544, 4.627, 5.43], [3.12, 8.569, 10.015], [0.797, 4.043, 5.454], [0.396, 1.513, 12.275], [3.434, 2.932, 5.746], [6.838, 10.224, 10.005], [5.918, 7.465, 7.224], [4.088, 4.281, 7.845], [10.306, 6.548, 5.452], [6.864, 9.118, 15.292], [8.363, 1.619, 7.796], [0.286, 5.98, 8.591], [9.111, 3.212, 11.088], [2.669, 10.062, 6.296], [6.551, 6.453, 9.886], [9.507, 0.617, 8.418], [7.537, 9.067, 9.051], [5.611, 6.534, 8.516], [2.092, 7.518, 6.283], [8.942, 9.605, 8.523], [4.738, 3.371, 6.648], [8.322, 0.936, 12.102], [9.918, 1.066, 9.908], [7.131, 2.637, 8.186], [1.788, 3.089, 7.708], [9.241, 5.734, 12.482], [5.706, 2.26, 7.419], [6.842, 6.506, 6.286], [9.097, 9.111, 13.824], [4.605, 9.163, 10.27], [9.556, 1.661, 11.354], [6.71, 7.481, 15.238], [3.719, 5.04, 12.082], [2.734, 2.731, 12.59], [3.276, 6.965, 10.274], [0.682, 5.726, 19.677], [2.145, 9.131, 11.192], [2.033, 8.191, 12.56], [10.592, 5.822, 11.674], [1.808, 2.898, 6.07], [3.081, 8.616, 6.93], [0.413, 8.304, 19.005], [2.473, 9.471, 25.05], [2.522, 3.263, 21.224], [5.973, 9.469, 25.046], [5.866, 8.455, 21.248], [9.406, 9.85, 19.629], [7.663, 8.768, 19.57], [4.224, 3.072, 24.612], [3.464, 3.339, 16.221], [4.206, 2.088, 20.963], [1.708, 2.895, 18.901], [10.577, 0.332, 15.513], [4.226, 4.541, 23.221], [7.725, 4.54, 23.23], [6.001, 4.669, 19.634], [2.482, 7.028, 24.994], [9.548, 8.475, 21.162], [0.723, 4.544, 23.233], [7.722, 3.067, 24.616], [0.693, 0.4, 19.517], [7.669, 6.051, 19.413], [9.472, 7.027, 25.001], [2.598, 4.754, 19.595], [0.953, 1.978, 20.82], [4.386, 8.696, 19.121], [7.677, 0.836, 19.314], [2.52, 5.978, 21.376], [2.477, 4.22, 25.042], [7.727, 1.815, 23.03], [4.206, 7.322, 20.911], [4.231, 7.07, 23.035], [0.715, 1.818, 23.035], [6.479, 4.767, 15.058], [5.976, 5.659, 23.518], [0.721, 9.79, 23.236], [7.726, 7.068, 23.039], [5.963, 3.188, 21.097], [4.222, 9.79, 23.229], [9.471, 4.219, 25.05], [3.273, 2.164, 17.799], [0.694, 7.309, 20.982], [4.224, 8.321, 24.622], [2.424, 9.88, 19.237], [0.723, 8.323, 24.629], [9.473, 5.66, 23.525], [2.53, 0.635, 21.331], [5.974, 1.776, 24.982], [7.723, 8.32, 24.626], [4.222, 1.815, 23.03], [5.953, 0.691, 21.298], [7.725, 9.787, 23.231], [5.974, 7.026, 24.995], [1.921, 9.779, 15.668], [0.722, 3.072, 24.62], [6.085, 9.915, 17.708], [5.974, 10.903, 23.512], [0.725, 7.07, 23.044], [9.471, 9.471, 25.054], [2.472, 10.907, 23.518], [5.97, 4.218, 25.042], [7.671, 7.332, 20.981], [2.318, 0.482, 17.364], [5.607, 1.887, 17.098], [9.387, 5.946, 21.407], [2.471, 1.78, 24.986], [9.471, 10.907, 23.519], [7.803, 2.116, 20.903], [2.476, 5.66, 23.52], [5.829, 10.058, 12.593], [9.469, 1.777, 24.993], [8.901, 10.004, 17.499], [6.007, 5.929, 21.38], [9.36, 0.672, 21.311], [4.617, 8.736, 17.004], [0.443, 8.058, 16.101], [4.022, 0.802, 19.317], [7.964, 1.128, 15.087], [6.302, 4.538, 17.525], [7.594, 10.292, 13.517], [9.706, 5.336, 17.69], [8.073, 6.966, 16.063], [8.931, 4.177, 14.963], [5.993, 9.887, 19.751], [6.863, 6.918, 13.728], [9.664, 2.196, 15.412], [6.845, 3.873, 12.246], [9.345, 4.809, 19.68], [4.319, 5.946, 19.482], [9.276, 9.063, 15.782], [0.969, 7.048, 12.208], [9.794, 3.171, 20.797], [2.483, 0.838, 14.006], [0.78, 2.835, 14.526], [5.551, 2.161, 14.212], [4.256, 3.427, 19.231], [0.913, 6.881, 17.64], [5.354, 3.385, 15.83], [8.677, 2.548, 17.096], [2.408, 8.444, 20.725], [2.261, 5.545, 17.74], [7.37, 0.952, 17.217], [4.309, 1.16, 13.215], [2.576, 8.492, 17.377], [7.703, 5.107, 13.5], [7.782, 3.557, 19.484], [3.561, 7.56, 12.749], [8.028, 4.966, 16.643], [3.903, 9.739, 15.467]]}, "run_times": ["melt and quench of 2 cells with the learned potential PET-MAD, 64 runs (180 atoms): 2,368 to 6,278 s each on 4 vCPUs (AMD EPYC, Intel Xeon).", "r²SCAN relaxation, 126 runs (180 atoms): 95 to 953 s each on 16 vCPUs (AMD EPYC, Intel Xeon).", "HSE06 single point, 4 runs (180 atoms): 495 to 912 s each on 16 vCPUs (AMD EPYC, Intel Xeon)."]}